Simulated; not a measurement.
{"formula": "Ca2IrAuN", "space_group": "P4/mmm", "property": "plasma frequency and Fermi velocity", "method": {"name": "r²SCAN", "program": "The DFT code and BoltzTraP2 26.3.1", "known_error": "In our tests on 28 metals, its plasma frequencies missed the measured ones by 13% in the median and were mostly too high, most of all in the magnets Fe and FeSn, at 1.7 and 2.6 times the measured."}, "notes": ["BoltzTraP2 interpolated the bands from 495 irreducible k-points. The sums over the Fermi surface are at 300 K, without spin–orbit coupling. The plasma frequency is Drude's, unscreened. All electrons are taken to have one mean free path λ, which isn't calculated. Correlations that make electrons heavier are left out."], "values": {"plasma_frequency_eV": 5.15, "rms_fermi_velocity_1e5_m_per_s": 7.48, "resistivity_times_mean_free_path_1e-16_ohm_m2": 14.7, "lowest_plasma_frequency_eV": 3.26, "highest_plasma_frequency_eV": 7.63, "resistivity_times_mean_free_path_along_best_axis_1e-16_ohm_m2": 7.06, "resistivity_times_mean_free_path_along_worst_axis_1e-16_ohm_m2": 32.3}, "structure": {"cell": {"a": 5.041, "c": 3.752}, "sites": [["Ca", "2e", 0, 0.5, 0.5], ["Ir", "1a", 0, 0, 0], ["Au", "1c", 0.5, 0.5, 0], ["N", "1b", 0, 0, 0.5]], "relaxed_in": "r²SCAN", "starting_structure": "a calculated one from the Open Quantum Materials Database"}, "ground_state": {"method": "r²SCAN", "program": "dft", "energy_above_hull_meV_per_atom": 0, "magnetic_order": "none"}, "notes_on_the_results": {"notes": ["The plasma frequency is 3.26 eV in the ab plane and 7.63 along c, with a root mean square of 5.15. On their own k-mesh, these sums have 0.35 states per eV and atom at the Fermi level.", "The resistivity times λ is 32.3 × 10⁻¹⁶ Ω m² in the ab plane and 7.06 along c, with a harmonic mean of 14.7."]}, "run_times": {"this_property": ["r²SCAN single point with band energies, 4 runs (5 atoms, 448 k-points): from 11 s (bands at 90 k-points) to 20 s (bands at 320 k-points) on 4 vCPUs (AMD EPYC), summing to 61 s.", "r²SCAN single point with band energies (5 atoms, 448 k-points, bands at 495 k-points): 11 s on 16 vCPUs (AMD EPYC).", "BoltzTraP2, band interpolation and Boltzmann transport, 3 runs (5 atoms, 4 bands): from 8 s (495 irreducible k-points) to 9 s (210 irreducible k-points) on 4 vCPUs (AMD EPYC), summing to 26 s.", "Together these used 8.7 vCPU-minutes."]}}